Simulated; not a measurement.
{"formula": "LiBa3Ir2O9", "space_group": "P6_3/mmc", "property": "a calculation that gave no result", "of": {"calculation": "magnetocrystalline anisotropy", "settings": {"functional": "r2SCAN", "self-consistent": true}}, "method": {"name": "magnetocrystalline anisotropy, for the crystal as relaxed in r²SCAN", "program": "dft"}, "notes": ["The remaining notes are on the crystal's structure and ground state.", "With spin–orbit coupling a gap in r²SCAN is usually too narrow, so it needn't be nearer the real one than the gap without.", "The magnetic orders were compared without spin–orbit coupling, which is strong on Ir, and can change which is lowest.", "r²SCAN can choose the wrong magnetic order, or give one to a crystal that really has none."], "caution": "The crystal's structure or ground state is in some doubt; see the notes after the results.", "structure": {"cell": {"a": 5.795, "c": 14.269}, "sites": [["Li", "2a", 0, 0, 0], ["Ba", "2b", 0, 0, 0.25], ["Ba", "4f", "1/3", "2/3", 0.086], ["Ir", "4f", "1/3", "2/3", 0.6533], ["O", "6h", 0.5168, 0.0336, 0.25], ["O", "12k", 0.1735, 0.347, 0.5837]], "relaxed_in": "r²SCAN", "starting_structure": "a measured one from the Crystallography Open Database"}, "ground_state": {"method": "r²SCAN", "program": "dft", "energy_above_hull_meV_per_atom": 0, "magnetic_order": "antiferromagnetic", "kind_of_order_is_decided_in_this_method": false}, "notes_on_the_results": {"notes": ["The anisotropy is not settled, since with spin–orbit coupling it is left with under 0.1 eV of gap. The finest k-mesh has 72 points, with a smearing of 0.1 eV.", "The remaining notes are on the crystal's structure and ground state.", "The magnetic order is undecided, since the states that were compared may fill their orbitals differently.", "In its magnetic order, a distortion strains the crystal by up to 0.5% and shifts atoms by up to 0.07 Å, which is averaged out in the structure that is given.", "Without a U, the gap in r²SCAN of a compound with moments on an open d shell can be several times too narrow."]}, "run_times": {"this_calculation": ["r²SCAN single point with force-theorem magnetic anisotropy, stopped by an error (60 atoms, 30 k-points, spin-polarised): 5.0 min on 16 vCPUs (AMD EPYC).", "r²SCAN single point, 2 runs (60 atoms, spin-polarised): 1.7 min (30 k-points) and 3.7 min (72 k-points) on 16 vCPUs (AMD EPYC).", "pymatgen, Ewald sums of magnetic dipoles: 1 s on 4 vCPUs (AMD EPYC).", "r²SCAN+SOC single point (60 atoms, 72 k-points): 26 min on 16 vCPUs (AMD EPYC).", "Together these used 9.6 vCPU-hours."]}}